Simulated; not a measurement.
{"formula": "Ca4Ta2O9", "space_group": "P2_1/c", "property": "point defect", "of": {"defect": "N on O's site", "site": ["O", "4e", 0.48, 0.2089, 0.2176]}, "method": {"name": "r²SCAN supercell at one k-point, searched from several starting structures in PBEsol, relaxed in VASP, given its energies by single points in our DFT code, corrected for its size, and set against HSE06's band edges", "program": "VASP 6.6.1 for the supercells' structures, with our DFT code for their energies, our DFT code for the band edges and the permittivity, and pydefect 0.10.1 for the correction", "known_error": "Twenty-four acceptors' levels were 0.26 eV from measured ones on average, and mostly too deep; formation energies were 0.5 eV off for Schottky and Frenkel pairs, nearly all in halides, and a like calculation of neutral oxygen vacancies was 0.8 eV off. All those tests but the oxygen vacancies' had VASP's energies for the supercells, and not our DFT code's. The cells weren't relaxed again in our DFT code, which would usually change the energies only slightly. A capture's relaxation and emission peak are more sensitive to that."}, "notes": ["The remaining notes are on the crystal's structure and ground state.", "In a wide-gap oxide of Ti, V, Nb, Ta, Mo or W, the gap in r²SCAN is typically 0 to 15% below the measured edge of absorption, by our tests."], "structure": {"cell": {"a": 9.807, "b": 5.519, "c": 17.046, "beta": 124.04}, "sites": [["Ca", "2a", 0, 0, 0], ["Ca", "2d", 0.5, 0, 0.5], ["Ca", "4e", 0.0463, 0.0196, 0.395], ["Ca", "4e", 0.2855, 0.5033, 0.7709], ["Ca", "4e", 0.3773, 0.0183, 0.0715], ["Ta", "4e", 0.174, 0.5079, 0.3358], ["Ta", "4e", 0.3322, 0.5105, 0.1641], ["O", "4e", 0.0458, 0.699, 0.7498], ["O", "4e", 0.1226, 0.6154, 0.4238], ["O", "4e", 0.172, 0.1702, 0.5533], ["O", "4e", 0.1979, 0.7039, 0.6293], ["O", "4e", 0.2236, 0.0923, 0.735], ["O", "4e", 0.2638, 0.2103, 0.4038], ["O", "4e", 0.378, 0.6783, 0.3987], ["O", "4e", 0.4434, 0.6183, 0.1069], ["O", "4e", 0.48, 0.2089, 0.2176]], "relaxed_in": "r²SCAN", "starting_structure": "a calculated one from the Materials Project"}, "values": {"host_band_gap_eV": 5.58, "stable_charges": null, "transition_levels": [{"charges": "+3/+2", "above_valence_band_eV": null, "below_conduction_band_eV": null}, {"charges": "+2/+1", "above_valence_band_eV": null, "below_conduction_band_eV": null}, {"charges": "+1/0", "above_valence_band_eV": 2.19, "below_conduction_band_eV": 3.38}, {"charges": "0/-1", "above_valence_band_eV": 2.22, "below_conduction_band_eV": 3.36}], "formation_energy_with_fermi_level_at_valence_band_top_eV": {"+3": null, "+2": -2.15, "+1": -0.06, "0": 2.13, "-1": 4.35}, "formation_energy_with_fermi_level_in_mid_gap_eV": 1.56, "growth_for_these_energies": {"favours_the_defect": "most", "chemical_potentials_from_elements_at_0_K_eV": {"N": -1.03, "O": -4.17}, "in_equilibrium_with": ["N₂ gas at 1000 K and 1 bar", "solid CaO from the Materials Project", "solid Ca₂Ta₄ON₇ from our own calculations"]}, "unpaired_electrons": {"+3": null, "+2": 1, "+1": 0, "0": 1, "-1": 0}, "capture_of_a_carrier": {"charge_before": 0, "captures": "electron", "zero_phonon_line_eV": 3.36, "relaxation_energy_eV": 1.39, "mean_phonon_energy_meV": 55, "huang_rhys_factor": null, "classical_barrier_to_nonradiative_capture_eV": null, "emission_peak_if_radiative_eV": 1.97, "emission_width_at_300_K_eV": 0.73}}, "ground_state": {"method": "r²SCAN", "program": "our DFT code", "energy_above_hull_meV_per_atom": 0, "magnetic_order": "none"}, "notes_on_the_results": {"notes": ["Charges from +3 to −1 were calculated, in a supercell of 120 atoms whose images lie 11.0 Å apart. There, at one mean-value k-point, away from Γ, VASP relaxed 17 defect structures with PBEsol, and then, with r²SCAN, the best at each charge that the defect held. A relaxation stops, often at its first step in the second functional, once it is predicted to gain under 4 meV more in the first or 8 meV in the second, and that gain is counted. One that runs out of steps may have up to 50 meV left. The size correction (after Kumagai and Oba) uses a static permittivity of 19 to 36 by axis. Of three sites it is on the one that is lowest at a charge of −1, by 0.22 and 0.33 eV in PBEsol. Its other charges were started only there, and on another site its levels may differ. Of the nine sites that O has, only three were calculated.", "Aligned by the mean electrostatic potential, HSE06's valence-band top lies 0.74 eV below r²SCAN's, and its conduction-band bottom 0.34 eV above r²SCAN's, whose gap is 4.50 eV with the supercell's settings. These values leave out spin–orbit coupling, which narrows the ground state's gap by 0.05 eV. Unless it is said below, a deep level stays put while those edges move, so its depth changes by that edge's shift.", "The formation energies and levels are from single points in our DFT code with r²SCAN, at the same k-point, on the structures that VASP relaxed: the perfect cell's and the defect's at charges of +3, +2, +1, 0 and −1. The elements' energies are our DFT code's too, as the chemical potentials are. The structures, the spins, the orbitals that decide which states count and the relaxation that follows a capture are VASP's. So are r²SCAN's own gap and band edges above, and the energy by which the perfect crystal traps a carrier, which therefore compares only roughly with the energies here.", "At a charge of −1, it has 2 Ta at 2.00 Å and 1 Ca at 2.40 Å, where O had 2 Ta at 2.05 to 2.12 Å and 1 Ca at 2.35 Å. At a charge of 0, with one unpaired electron and 64% of the atoms' spin on one N, it has 2 Ta at 2.12 Å, 1 Ca at 2.48 Å and 1 O at 2.51 Å, where O had 2 Ta at 2.05 to 2.12 Å, 1 Ca at 2.35 Å and 1 O at 2.69 Å. At a charge of +1, it has 1 O at 1.54 Å and 2 Ta at 2.10 to 2.15 Å, where O had 2 Ta at 2.05 to 2.12 Å and 1 Ca at 2.35 Å (of which 1 Ca is now 2.78 Å away), and lies 0.5 Å off the site, and one O atom has moved 0.7 Å towards the defect's site. At a charge of +2, with one unpaired electron and 62% of the atoms' spin on one N, it has 1 O at 1.39 Å and 1 Ta at 2.16 Å, where O had 2 Ta at 2.05 to 2.12 Å and 1 Ca at 2.35 Å (of which 1 Ca is now 2.97 Å away and 1 Ta is now 2.30 Å away), and lies 0.6 Å off the site, and one O atom has moved 0.8 Å towards the defect's site. At a charge of +3, it has 2 O at 1.48 Å and 1 Ta at 2.07 Å, where O had 2 Ta at 2.05 to 2.12 Å and 1 Ca at 2.35 Å (of which 1 Ca is now 3.41 Å away and 1 Ta is now 2.46 Å away), and lies 1.0 Å off the site, and one O atom has moved 0.7 Å towards the defect's site.", "At a charge of 0 the defect can capture an electron from the conduction-band bottom, which frees 3.36 eV. The atoms then move, by 3.2 amu^½ Å in mass-weighted distance, and give 1.39 eV to phonons, so the emission peaks at 1.97 eV. Of that relaxation, 0.35 eV is the correction for the cell's size, mostly for the ions' polarisation beyond it. The motion and its forces are only those within the cell. By the forces that set off that motion, the phonons' mean energy is 55 meV. That makes the band 0.65 eV wide at half its height in the cold, and 0.73 eV at 300 K. The classical barrier to capture and the Huang–Rhys factor are too sensitive to the small forces that were left on the initial structure to be given. Any error in HSE06's gap passes into these energies. Stiff modes rule the phonons' mean energy, so a Huang–Rhys factor made from it would be a lower bound. The electron is taken from its band's edge, though by this method it first traps itself in this crystal, by 0.35 eV, which would lower the zero-phonon line by as much. In our tests in GaN, this method's emission peaks were 0.15 to 0.9 eV too low.", "N₂ and O₂ are taken as no richer than at 1000 K and 1 bar, and all else is at 0 K. With the Fermi level near enough to the valence-band top, or less than 1.23 eV below the conduction-band bottom, its energy is below zero, so it would form until it had pushed the Fermi level back.", "By this method, the last hole at a charge of +3 is bound hardly more deeply, if at all, than one that traps itself in the perfect crystal, which gains 1.06 eV with its self-interaction avoided. So it may belong or pass to the host, and that charge may not be stable. The charges +1 and 0 came out stable by no more than this method's error, so they may not all be stable. No charge more positive than +3 was calculated, though it may reach one, so a level may be missing, and the formation energy too high. Only the nearest neighbours are listed, so longer bonds may be left out. In such a compound of Ta, HSE06's gap may be too wide as well as too narrow, and the levels' depths err with it. The edges' error also passes into the formation energies of charged states, and of those with a shallow or localised carrier.", "With two or more holes, this defect may have a lower structure than the search found, since the atoms around it can then bond or move in more ways than were tried. So the values that this is likeliest to change aren't given, and the others are for the structures that were found."]}, "run_times": {"this_property": ["Our DFT code, r²SCAN single point (60 atoms, 16 k-points): 13 s on 16 vCPUs (AMD EPYC).", "Our DFT code, HSE06 single point with band energies (60 atoms, 8 k-points, bands at 3 k-points): 5.3 min on 32 vCPUs (AMD EPYC).", "Our DFT code, r²SCAN single point with band energies (60 atoms, 30 k-points, bands at 4 k-points): 22 s on 16 vCPUs (AMD EPYC).", "Our DFT code, r²SCAN DFPT Γ-point phonons, permittivity and Born charges with their ground state (60 atoms, 16 k-points, further k-points of its own for the field's response): 6.3 min on 16 vCPUs (AMD EPYC).", "pydefect, finite-size charge corrections, 20 runs: 2 to 3 s each on 4 vCPUs (AMD EPYC), summing to 49 s.", "Our DFT code, r²SCAN single point, 6 runs (120 atoms, 1 k-point): from 43 s to 3.5 min (charged cell) on 4 vCPUs (Intel Xeon), summing to 13 min.", "Its runs, timed or not, include those on the perfect crystal, and any on an element, but not those behind its hull of competing phases."]}}